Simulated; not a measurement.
{"formula": "FeSbS", "space_group": "P2_1/c", "property": "Mössbauer parameters", "of": {"nucleus": "121Sb"}, "method": {"name": "r²SCAN", "program": "dft", "known_error": "In our tests its isomer shifts missed 16 measured ones by 0.5 mm/s on average, and its quadrupole couplings missed 83 measured ones of various elements, three of them Sb's, by 10% in the median."}, "notes": ["The parameters are for atoms at rest. The coupling is eQVzz, for a tabulated quadrupole moment Q of −543 mb (Stone, IAEA, INDC(NDS)-0833, 2021).", "The isomer shift is against InSb, from the density at the nucleus by a straight line that is fitted to measured shifts. In our tests that line put InSb itself at +0.47 mm/s, and not at zero. How well it ranks similar crystals hasn't been tested.", "Spin–orbit coupling is left out, which can move the gradients at and beside Sb. In our tests it moved some heavy elements' by next to nothing, and Bi's in Bi₂Se₃ by over half."], "caution": "The crystal's structure or ground state is in some doubt; see the notes after the results.", "values": {"sites": {"Sb": {"isomer_shift_mm_per_s": -0.81, "quadrupole_coupling_mm_per_s": -15.08, "Vzz_1e21_V_per_m2": 34.4, "asymmetry": 0.2, "Vzz_axis": "towards a neighbouring S"}}}, "structure": {"cell": {"a": 6.018, "b": 5.908, "c": 5.996, "beta": 112.19}, "sites": [["Fe", "4e", 0.1986, 0.0169, 0.1972], ["Sb", "4e", 0.3527, 0.6319, 0.1305], ["S", "4e", 0.1415, 0.137, 0.8288]], "relaxed_in": "r²SCAN", "starting_structure": "a measured one from the Crystallography Open Database"}, "ground_state": {"method": "r²SCAN", "program": "dft", "energy_above_hull_meV_per_atom": 114, "magnetic_order": "none"}, "notes_on_the_results": {"notes": ["By Löwdin's projections, Sb's valence shell holds 1.70 s and 3.16 p electrons, of which the p orbital along the axis of Vzz holds 0.84 electrons, and the two across it 1.16 each on average. These counts move charge from anions to cations, so they compare only between sites with like neighbours, and to about 0.03 electron. They can explain a change of tens of percent in a gradient, but no smaller one. In a few test crystals an s electron was worth about −19 mm/s of shift, and a p electron +1.", "The remaining notes are on the crystal's structure and ground state.", "Without spin–orbit coupling, a narrow gap in r²SCAN of a compound of Sb, Te, Hg or Tl can be too wide as well as too narrow."]}, "run_times": {"this_property": ["r²SCAN single point with electric field gradients (12 atoms, 192 k-points): 13 s on 4 vCPUs (AMD EPYC).", "r²SCAN single point (12 atoms, 192 k-points): 43 s on 4 vCPUs (AMD EPYC).", "Together these used 3.7 vCPU-minutes."]}}